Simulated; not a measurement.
{"formula": "SrBiCoRuO6", "space_group": "Pc", "property": "orbital make-up of the electronic states", "method": {"name": "r²SCAN+U (U = 2.3 eV on Co), with Löwdin's projections of the states", "program": "our DFT code", "known_error": "In our tests on eleven compounds of Cr to Ni, VASP's U, which acts on other orbitals than our DFT code's, gave the d states 1 to 9 points more of the valence edge, in one made the lowest empty state another band's, and moved the d states' centre up by up to 0.4 eV and the anion's p down by up to 0.6 in the five where those were compared, while another choice of orbitals often changes a share by 10 to 60% of itself."}, "notes": ["Our DFT code projects the states on free atoms' orbitals, made orthogonal by Löwdin's method, and our own script averages over energy, so counts and shares are approximate.", "A shell's centre is the mean energy of the middle 80% of its filled states, over all its element's atoms, and its marks are the means around their 10% and 90% points. Its count includes its share of the bonds, so a formally empty shell has one too.", "What a shell has below the lowest energy that is counted, as in the 2s bands of N, O and F, is left out, so its count can be short.", "Energies are from the valence-band top, and states are counted down to −12 eV, or −17 for Bi 6s. A shell may have gaps between its marks, so its centre is a mean and needn't be a level. Weight in a distant band can pull a mark far out, and the centre too.", "The U lowers the filled states of the shell that it acts on and raises the empty ones, so these figures depend on its size.", "The shares of the highest filled and the lowest empty state are means over any states that are degenerate with them. Those within 0.3 eV can differ, since a flatter band nearby can outweigh that state.", "The rest of the states lies in shells that aren't named, such as most elements' outer s, or in no orbital, as between the atoms. Most metals' empty p shells aren't projected on, so their neighbours' counts and shares take in part of that weight.", "The empty d shell of Sr is projected on for the shares, and not for the counts.", "The d shell of Sr is wide enough to take in part of the neighbours' states, so its weight in the filled states can be too high.", "These states are calculated without spin–orbit coupling, which would split Bi 6p.", "The remaining notes are on the crystal's structure and ground state.", "The magnetic orders were compared without spin–orbit coupling, which is strong on Ru, and can change which is lowest.", "r²SCAN+U can choose the wrong magnetic order, or give one to a crystal that really has none."], "caution": "The crystal's structure or ground state is in some doubt; see the notes after the results.", "structure": {"cell": {"a": 5.488, "b": 5.705, "c": 9.631, "beta": 124.61}, "sites": [["Sr", "2a", 0, 0.2108, 0], ["Bi", "2a", 0.4824, 0.3166, 0.4763], ["Co", "2a", 0.2569, 0.2424, 0.7479], ["Ru", "2a", 0.7648, 0.2426, 0.2545], ["O", "2a", 0.0512, 0.4414, 0.2407], ["O", "2a", 0.0944, 0.2307, 0.4972], ["O", "2a", 0.4685, 0.2843, 0.0123], ["O", "2a", 0.5127, 0.0542, 0.2928], ["O", "2a", 0.598, 0.4825, 0.7965], ["O", "2a", 0.9224, 0.0306, 0.7154]], "relaxed_in": "r²SCAN+U (U = 2.3 eV on Co)", "starting_structure": "a calculated one from the Alexandria database"}, "values": {"filled_shells": {"Bi 6s": {"electrons_per_atom": 1.8, "centre_eV": -8.75, "lower_mark_eV": -10.2, "upper_mark_eV": -1.6}, "Bi 6p": {"electrons_per_atom": 1.3, "centre_eV": -4.09, "lower_mark_eV": -6.2, "upper_mark_eV": -1.3}, "Co 3d": {"electrons_per_atom": 7.1, "centre_eV": -3.04, "lower_mark_eV": -5.7, "upper_mark_eV": -0.6}, "Ru 4d": {"electrons_per_atom": 5.6, "centre_eV": -4.18, "lower_mark_eV": -6.4, "upper_mark_eV": -0.4}, "O 2p": {"electrons_per_atom": 5.0, "centre_eV": -3.15, "lower_mark_eV": -5.9, "upper_mark_eV": -0.9}}, "shares_within_0.3_eV_of_the_valence_band_top_percent": {"O 2p": 55, "Ru 4d": 24, "Co 3d": 11, "Bi 6s": 4, "Bi 6p": 2, "Sr 4d": 1, "the rest": 3}, "shares_within_0.3_eV_of_the_conduction_band_bottom_percent": {"Ru 4d": 61, "O 2p": 29, "Bi 6p": 4, "Co 3d": 2, "Sr 4d": 1, "the rest": 3}, "shares_of_the_highest_filled_state_percent": {"O 2p": 57, "Ru 4d": 30, "Co 3d": 6, "Bi 6s": 3, "Sr 4d": 1, "Bi 6p": 1, "the rest": 2}, "shares_of_the_lowest_empty_state_percent": {"Ru 4d": 64, "O 2p": 23, "Bi 6p": 4, "Co 3d": 4, "Sr 4d": 1, "the rest": 4}}, "ground_state": {"method": "r²SCAN+U", "program": "our DFT code", "energy_above_hull_meV_per_atom": 7, "magnetic_order": "antiferromagnetic"}, "notes_on_the_results": {"notes": ["The remaining notes are on the crystal's structure and ground state.", "The electrons with a U may settle in several states, and this is the lowest that a search found in this cell.", "The crystal has moments on Ru, which has no U, and in our tests on such compounds the gap in r²SCAN+U was typically a third of HSE06's."]}, "run_times": {"this_property": ["Our DFT code, r²SCAN+U single point with density of states, 2 runs (40 atoms, 4×4×4 k-mesh, 448-point k-mesh for the density of states, spin-polarised): 5.2 to 6.0 min each on 16 vCPUs (AMD EPYC).", "Of these, the runs added for the analysis of the shells (methods run: r²SCAN+U) used 83 vCPU-minutes.", "Of these, the runs added for the analysis of the band edges (methods run: r²SCAN+U) used 96 vCPU-minutes.", "A calculation may also rest on runs that weren't added for it."]}}